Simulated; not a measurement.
{"formula": "Sr2RhAs2", "space_group": "C2/m", "property": "Bader charges", "method": {"name": "r²SCAN+rVV10, with Bader's analysis of the density", "program": "our DFT code", "known_error": "In our tests on over 100 crystals, our DFT code's and VASP's mean charges of an element differed by 0.01 e in the median, and by about 0.3 e at most, in perchlorates, where our DFT code's match a calculation with all the electrons."}, "notes": ["Sites are numbered by element in the order of the structure's list, and are given only where an element's atoms differ by 0.05 e or more.", "A Bader charge is not an oxidation state: in a salt it's usually smaller, and in an alloy it also counts how the atoms share the space.", "Our own script averages the atoms' charges, and gives any maximum of the density on a bond between two like atoms of a non-metal or metalloid to those atoms.", "Electrons between the atoms, as in an electride, count as an atom's unless the density has a maximum there."], "values": {"mean_charges_e": {"Sr": 1.37, "Rh": -0.6, "As": -1.06}, "charges_of_unlike_sites_e": {"As1": -0.61, "As2": -1.52}, "mean_basin_volumes_Å3": {"Sr": 19.7, "Rh": 22.4, "As": 30.6}}, "structure": {"cell": {"a": 11.549, "b": 4.267, "c": 11.529, "beta": 120.04}, "sites": [["Sr", "4i", 0.0105, 0, 0.1551], ["Sr", "4i", 0.1666, 0, 0.6052], ["Rh", "4i", 0.2962, 0, 0.1434], ["As", "4i", 0.3145, 0, 0.9295], ["As", "4i", 0.4745, 0, 0.6479]], "relaxed_in": "r²SCAN+rVV10", "starting_structure": "a calculated one from the Alexandria database"}, "ground_state": {"method": "r²SCAN+rVV10", "program": "our DFT code", "energy_above_hull_meV_per_atom": 106, "magnetic_order": "none"}, "run_times": {"this_property": ["Our DFT code, r²SCAN+rVV10 single point with Bader charges (10 atoms, 432 k-points): 29 s on 16 vCPUs (Intel Xeon)."]}}